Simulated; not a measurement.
{"material": "amorphous Hf₀.₇Ga₀.₃O₁.₁₃N₀.₄₈ on GaN", "family": "amorphous insulators on GaN and silicon carbide", "design": {"channel": "GaN", "host": "Hf", "guest": "Ga", "share": 0.3, "nitrogen": 0.3}, "what": "one periodic stack of amorphous Hf₀.₇Ga₀.₃O₁.₁₃N₀.₄₈ and GaN(0001), with two interfaces", "formula": "Ga133Hf30H18N143O54", "method": "Quenched from the melt with the learned potential PET-MAD, and partly relaxed in r²SCAN with the channel's inner planes held. The barriers use this stack's line-up, HSE06 edges for the channel, and dielectric-dependent PBE0 edges for the vibrating glass. The channel is two mirrored halves, whose backs are capped with hydrogen and face each other across a gap.", "check_against_measurements": {"summary": "Barriers for holes were compared with 18 photoemission values from three groups, mostly of simple oxides on GaN. A change of insulator within one group's values was 0.63 eV off, against 1.03 eV for predicting no change, but among the metal oxides alone it was hardly better than predicting no change. Barriers for electrons failed the same check (1.6 eV off, no better than no change), and oxynitrides, the interface's own dipole and the other properties are unchecked.", "properties": {"barrier for holes": {"bar": "missed, with an error in a change of 0.63 eV, where 0.5 was allowed and predicting no change gives 1.03", "least_change_taken_as_resolved": "0.65 eV"}}, "failed": {"barrier for electrons": "an error in a change of 1.63 eV, against a bar of 0.50 and 1.60 for predicting no change"}}, "known_limit": "Against 12 measured cases on GaN and SiC, ten of this method's conduction edges were within about 0.8 eV, as often high as low. MgO's was about 3 eV too low, and that of an oxide of Al and Ti 1.5 eV too high. So a change in the barrier for electrons between insulators was no better than predicting none.", "caveats": ["By our own rule, a cell is partly crystallised if its cations' strongest Bragg peak is over half a perfect crystal's. Glassy ones have 0.15 to 0.4 of it, and some lie between.", "The hybrid's gaps of these glasses can miss those of real films by about 2 eV either way. Silica's is 9.9 eV against a measured 8.9 (Afanas'ev and Stesmans, 2000), and MgO's barriers on GaN are 2.3 eV for holes and 0.1 for electrons, against a measured 1.2 and 2.8 (Supardan and colleagues, 2019)."], "against_photoemission": "This very pair wasn't compared. In the check's HfO₂ on GaN, the barrier for holes is 0.31 eV above the median of 2 series of measurements (whose values span 1.3 eV). Nitrogen moves the valence edge, and this design may miss by another amount.", "quench_ps": 13.8, "partly_crystallised": false, "strongest_bragg_peak_of_the_cations": 0.287, "barriers_ev": {"electrons": 1.274, "holes": 0.102}, "r2scan_gap_at_one_k_point_ev": 1.721, "largest_force_left_ev_angstrom": 0.116, "structure_from_learned_potential": {"lattice_angstrom": [[9.567, 5.524, 0.0], [-9.567, 5.524, 0.0], [0.0, 0.0, 46.529]], "sites_fractional": [["Ga", 0.998, 0.4973, 0.6023], ["Ga", 0.1702, 0.8364, 0.6031], ["Ga", 0.9999, 0.9973, 0.6023], ["Ga", 0.1681, 0.3323, 0.5951], ["Ga", 0.3318, 0.6674, 0.6039], ["Ga", 0.3408, 0.1692, 0.6019], ["Ga", 0.5066, 0.5008, 0.6028], ["Ga", 0.6676, 0.8293, 0.6061], ["Ga", 0.5022, 0.9978, 0.6029], ["Ga", 0.6696, 0.336, 0.6004], ["Ga", 0.8361, 0.6666, 0.6035], ["Ga", 0.8353, 0.1652, 0.6055], ["N", 0.1654, 0.666, 0.5898], ["N", 0.3378, 0.9996, 0.5884], ["N", 0.1683, 0.1649, 0.5889], ["N", 0.3361, 0.5009, 0.5897], ["N", 0.5019, 0.8309, 0.59], ["N", 0.5028, 0.336, 0.5876], ["N", 0.6692, 0.6685, 0.5888], ["N", 0.8327, 0.9984, 0.5905], ["N", 0.6699, 0.166, 0.5898], ["N", 0.8363, 0.5009, 0.5882], ["N", 0.0034, 0.8335, 0.5889], ["N", 0.999, 0.3292, 0.5887], ["Ga", 0.1667, 0.6671, 0.5475], ["Ga", 0.334, 0.9993, 0.5469], ["Ga", 0.1667, 0.1643, 0.5462], ["Ga", 0.3361, 0.5025, 0.5466], ["Ga", 0.5011, 0.8333, 0.5478], ["Ga", 0.5004, 0.3341, 0.5464], ["Ga", 0.6676, 0.6679, 0.5475], ["Ga", 0.8323, 0.9993, 0.548], ["Ga", 0.6669, 0.166, 0.5475], ["Ga", 0.8338, 0.5009, 0.5467], ["Ga", 0.0004, 0.8326, 0.5472], ["Ga", 0.9975, 0.3323, 0.5463], ["N", 0.0, 0.5, 0.5334], ["N", 0.1667, 0.8333, 0.5334], ["N", 0.0, 0.0, 0.5334], ["N", 0.1667, 0.3333, 0.5334], ["N", 0.3333, 0.6667, 0.5334], ["N", 0.3333, 0.1667, 0.5334], ["N", 0.5, 0.5, 0.5334], ["N", 0.6667, 0.8333, 0.5334], ["N", 0.5, 0.0, 0.5334], ["N", 0.6667, 0.3333, 0.5334], ["N", 0.8333, 0.6667, 0.5334], ["N", 0.8333, 0.1667, 0.5334], ["Ga", 0.0, 0.5, 0.4914], ["Ga", 0.1667, 0.8333, 0.4914], ["Ga", 0.0, 0.0, 0.4914], ["Ga", 0.1667, 0.3333, 0.4914], ["Ga", 0.3333, 0.6667, 0.4914], ["Ga", 0.3333, 0.1667, 0.4914], ["Ga", 0.5, 0.5, 0.4914], ["Ga", 0.6667, 0.8333, 0.4914], ["Ga", 0.5, 0.0, 0.4914], ["Ga", 0.6667, 0.3333, 0.4914], ["Ga", 0.8333, 0.6667, 0.4914], ["Ga", 0.8333, 0.1667, 0.4914], ["N", 0.1667, 0.6667, 0.4776], ["N", 0.3333, 1.0, 0.4776], ["N", 0.1667, 0.1667, 0.4776], ["N", 0.3333, 0.5, 0.4776], ["N", 0.5, 0.8333, 0.4776], ["N", 0.5, 0.3333, 0.4776], ["N", 0.6667, 0.6667, 0.4776], ["N", 0.8333, 1.0, 0.4776], ["N", 0.6667, 0.1667, 0.4776], ["N", 0.8333, 0.5, 0.4776], ["N", 0.0, 0.8333, 0.4776], ["N", 1.0, 0.3333, 0.4776], ["Ga", 0.1667, 0.6667, 0.4356], ["Ga", 0.3333, 1.0, 0.4356], ["Ga", 0.1667, 0.1667, 0.4356], ["Ga", 0.3333, 0.5, 0.4356], ["Ga", 0.5, 0.8333, 0.4356], ["Ga", 0.5, 0.3333, 0.4356], ["Ga", 0.6667, 0.6667, 0.4356], ["Ga", 0.8333, 1.0, 0.4356], ["Ga", 0.6667, 0.1667, 0.4356], ["Ga", 0.8333, 0.5, 0.4356], ["Ga", 0.0, 0.8333, 0.4356], ["Ga", 1.0, 0.3333, 0.4356], ["N", 0.0, 0.5, 0.4218], ["N", 0.1667, 0.8333, 0.4218], ["N", 0.0, 0.0, 0.4218], ["N", 0.1667, 0.3333, 0.4218], ["N", 0.3333, 0.6667, 0.4218], ["N", 0.3333, 0.1667, 0.4218], ["N", 0.5, 0.5, 0.4218], ["N", 0.6667, 0.8333, 0.4218], ["N", 0.5, 0.0, 0.4218], ["N", 0.6667, 0.3333, 0.4218], ["N", 0.8333, 0.6667, 0.4218], ["N", 0.8333, 0.1667, 0.4218], ["Ga", 0.0, 0.5, 0.3797], ["Ga", 0.1667, 0.8333, 0.3797], ["Ga", 0.0, 0.0, 0.3797], ["Ga", 0.1667, 0.3333, 0.3797], ["Ga", 0.3333, 0.6667, 0.3797], ["Ga", 0.3333, 0.1667, 0.3797], ["Ga", 0.5, 0.5, 0.3797], ["Ga", 0.6667, 0.8333, 0.3797], ["Ga", 0.5, 0.0, 0.3797], ["Ga", 0.6667, 0.3333, 0.3797], ["Ga", 0.8333, 0.6667, 0.3797], ["Ga", 0.8333, 0.1667, 0.3797], ["N", 0.1667, 0.6667, 0.366], ["N", 0.3333, 1.0, 0.366], ["N", 0.1667, 0.1667, 0.366], ["N", 0.3333, 0.5, 0.366], ["N", 0.5, 0.8333, 0.366], ["N", 0.5, 0.3333, 0.366], ["N", 0.6667, 0.6667, 0.366], ["N", 0.8333, 1.0, 0.366], ["N", 0.6667, 0.1667, 0.366], ["N", 0.8333, 0.5, 0.366], ["N", 0.0, 0.8333, 0.366], ["N", 1.0, 0.3333, 0.366], ["H", 0.3333, 1.0, 0.3441], ["H", 0.1667, 0.1667, 0.3441], ["H", 0.3333, 0.5, 0.3441], ["H", 0.5, 0.8333, 0.3441], ["H", 0.6667, 0.6667, 0.3441], ["H", 0.6667, 0.1667, 0.3441], ["H", 0.8333, 0.5, 0.3441], ["H", 0.0, 0.8333, 0.3441], ["H", 1.0, 0.3333, 0.3441], ["Ga", 0.0024, 0.4996, 0.0021], ["Ga", 0.1686, 0.8346, 0.0014], ["Ga", 0.0008, 0.0012, 0.0018], ["Ga", 0.1654, 0.334, 0.9989], ["Ga", 0.3378, 0.6687, 0.0015], ["Ga", 0.3343, 0.169, 0.0003], ["Ga", 0.501, 0.5015, 0.9987], ["Ga", 0.6685, 0.8332, 0.0034], ["Ga", 0.5018, 0.0029, 0.0016], ["Ga", 0.666, 0.3314, 0.0007], ["Ga", 0.8296, 0.6649, 0.9988], ["Ga", 0.8327, 0.1655, 0.9986], ["N", 0.1698, 0.6684, 0.0142], ["N", 0.3339, 0.0024, 0.0139], ["N", 0.1685, 0.1677, 0.0143], ["N", 0.3348, 0.5005, 0.0132], ["N", 0.501, 0.8361, 0.0149], ["N", 0.5003, 0.3355, 0.0134], ["N", 0.6656, 0.6632, 0.0144], ["N", 0.8343, 0.0007, 0.0147], ["N", 0.6684, 0.1666, 0.0141], ["N", 0.8346, 0.5015, 0.0138], ["N", 0.9988, 0.8307, 0.0134], ["N", 0.9993, 0.3322, 0.014], ["Ga", 0.1672, 0.6668, 0.0563], ["Ga", 0.3336, 0.0008, 0.0561], ["Ga", 0.1673, 0.1673, 0.0559], ["Ga", 0.3336, 0.4994, 0.0554], ["Ga", 0.4999, 0.8338, 0.0565], ["Ga", 0.5001, 0.334, 0.0556], ["Ga", 0.6664, 0.6652, 0.0561], ["Ga", 0.8338, 0.0009, 0.0563], ["Ga", 0.6678, 0.1669, 0.0558], ["Ga", 0.8334, 0.5005, 0.0557], ["Ga", 0.9992, 0.8326, 0.0557], ["Ga", 0.9999, 0.3325, 0.0557], ["N", 0.0, 0.5, 0.0696], ["N", 0.1667, 0.8333, 0.0696], ["N", 0.0, 0.0, 0.0696], ["N", 0.1667, 0.3333, 0.0696], ["N", 0.3333, 0.6667, 0.0696], ["N", 0.3333, 0.1667, 0.0696], ["N", 0.5, 0.5, 0.0696], ["N", 0.6667, 0.8333, 0.0696], ["N", 0.5, 0.0, 0.0696], ["N", 0.6667, 0.3333, 0.0696], ["N", 0.8333, 0.6667, 0.0696], ["N", 0.8333, 0.1667, 0.0696], ["Ga", 0.0, 0.5, 0.1116], ["Ga", 0.1667, 0.8333, 0.1116], ["Ga", 0.0, 0.0, 0.1116], ["Ga", 0.1667, 0.3333, 0.1116], ["Ga", 0.3333, 0.6667, 0.1116], ["Ga", 0.3333, 0.1667, 0.1116], ["Ga", 0.5, 0.5, 0.1116], ["Ga", 0.6667, 0.8333, 0.1116], ["Ga", 0.5, 0.0, 0.1116], ["Ga", 0.6667, 0.3333, 0.1116], ["Ga", 0.8333, 0.6667, 0.1116], ["Ga", 0.8333, 0.1667, 0.1116], ["N", 0.1667, 0.6667, 0.1254], ["N", 0.3333, 1.0, 0.1254], ["N", 0.1667, 0.1667, 0.1254], ["N", 0.3333, 0.5, 0.1254], ["N", 0.5, 0.8333, 0.1254], ["N", 0.5, 0.3333, 0.1254], ["N", 0.6667, 0.6667, 0.1254], ["N", 0.8333, 1.0, 0.1254], ["N", 0.6667, 0.1667, 0.1254], ["N", 0.8333, 0.5, 0.1254], ["N", 0.0, 0.8333, 0.1254], ["N", 1.0, 0.3333, 0.1254], ["Ga", 0.1667, 0.6667, 0.1675], ["Ga", 0.3333, 1.0, 0.1675], ["Ga", 0.1667, 0.1667, 0.1675], ["Ga", 0.3333, 0.5, 0.1675], ["Ga", 0.5, 0.8333, 0.1675], ["Ga", 0.5, 0.3333, 0.1675], ["Ga", 0.6667, 0.6667, 0.1675], ["Ga", 0.8333, 1.0, 0.1675], ["Ga", 0.6667, 0.1667, 0.1675], ["Ga", 0.8333, 0.5, 0.1675], ["Ga", 0.0, 0.8333, 0.1675], ["Ga", 1.0, 0.3333, 0.1675], ["N", 0.0, 0.5, 0.1812], ["N", 0.1667, 0.8333, 0.1812], ["N", 0.0, 0.0, 0.1812], ["N", 0.1667, 0.3333, 0.1812], ["N", 0.3333, 0.6667, 0.1812], ["N", 0.3333, 0.1667, 0.1812], ["N", 0.5, 0.5, 0.1812], ["N", 0.6667, 0.8333, 0.1812], ["N", 0.5, 0.0, 0.1812], ["N", 0.6667, 0.3333, 0.1812], ["N", 0.8333, 0.6667, 0.1812], ["N", 0.8333, 0.1667, 0.1812], ["Ga", 0.0, 0.5, 0.2233], ["Ga", 0.1667, 0.8333, 0.2233], ["Ga", 0.0, 0.0, 0.2233], ["Ga", 0.1667, 0.3333, 0.2233], ["Ga", 0.3333, 0.6667, 0.2233], ["Ga", 0.3333, 0.1667, 0.2233], ["Ga", 0.5, 0.5, 0.2233], ["Ga", 0.6667, 0.8333, 0.2233], ["Ga", 0.5, 0.0, 0.2233], ["Ga", 0.6667, 0.3333, 0.2233], ["Ga", 0.8333, 0.6667, 0.2233], ["Ga", 0.8333, 0.1667, 0.2233], ["N", 0.1667, 0.6667, 0.237], ["N", 0.3333, 1.0, 0.237], ["N", 0.1667, 0.1667, 0.237], ["N", 0.3333, 0.5, 0.237], ["N", 0.5, 0.8333, 0.237], ["N", 0.5, 0.3333, 0.237], ["N", 0.6667, 0.6667, 0.237], ["N", 0.8333, 1.0, 0.237], ["N", 0.6667, 0.1667, 0.237], ["N", 0.8333, 0.5, 0.237], ["N", 0.0, 0.8333, 0.237], ["N", 1.0, 0.3333, 0.237], ["H", 0.3333, 1.0, 0.259], ["H", 0.1667, 0.1667, 0.259], ["H", 0.3333, 0.5, 0.259], ["H", 0.5, 0.8333, 0.259], ["H", 0.6667, 0.6667, 0.259], ["H", 0.6667, 0.1667, 0.259], ["H", 0.8333, 0.5, 0.259], ["H", 0.0, 0.8333, 0.259], ["H", 1.0, 0.3333, 0.259], ["O", 0.7349, 0.4232, 0.7888], ["O", 0.1174, 0.1898, 0.8041], ["O", 0.1953, 0.0363, 0.7421], ["Hf", 0.0177, 0.0387, 0.7236], ["Ga", 0.6907, 0.2433, 0.8898], ["Hf", 0.0026, 0.8501, 0.937], ["N", 0.0334, 0.4051, 0.791], ["N", 0.4178, 0.9368, 0.8533], ["Hf", 0.2513, 0.3842, 0.7117], ["O", 0.9959, 0.4611, 0.6409], ["N", 0.8101, 0.4211, 0.9012], ["O", 0.35, 0.4687, 0.7967], ["Ga", 0.4846, 0.651, 0.6598], ["Ga", 0.9828, 0.3354, 0.8289], ["N", 0.122, 0.8879, 0.8117], ["N", 0.5902, 0.8335, 0.9109], ["O", 0.6661, 0.3432, 0.6402], ["Hf", 0.7144, 0.4351, 0.83], ["Hf", 0.1828, 0.6723, 0.9376], ["N", 0.1679, 0.5645, 0.899], ["O", 0.5283, 0.3161, 0.6918], ["O", 0.8395, 0.8363, 0.9145], ["O", 0.0744, 0.2397, 0.7389], ["N", 0.97, 0.5603, 0.7414], ["Hf", 0.1907, 0.0335, 0.6637], ["O", 0.7629, 0.6617, 0.6976], ["O", 0.9791, 0.1266, 0.906], ["Ga", 0.9996, 0.168, 0.9459], ["Ga", 0.9865, 0.8216, 0.8413], ["Ga", 0.1533, 0.545, 0.6638], ["O", 0.5203, 0.513, 0.6425], ["O", 0.0093, 0.9878, 0.6426], ["O", 0.8117, 0.2221, 0.76], ["Hf", 0.6564, 0.679, 0.934], ["N", 0.1655, 0.3235, 0.9588], ["O", 0.8397, 0.1514, 0.9598], ["Hf", 0.6125, 0.6367, 0.8554], ["Hf", 0.6775, 0.5023, 0.6676], ["Ga", 0.1175, 0.5503, 0.7221], ["N", 0.9546, 0.9953, 0.7651], ["O", 0.2803, 0.3117, 0.9057], ["O", 0.0024, 0.0007, 0.9619], ["Hf", 0.439, 0.7947, 0.8806], ["Hf", 0.2417, 0.4446, 0.8844], ["Ga", 0.5174, 0.855, 0.946], ["N", 0.5383, 0.4548, 0.8307], ["N", 0.3542, 0.1684, 0.6413], ["N", 0.2785, 0.5823, 0.7431], ["O", 0.0144, 0.523, 0.9616], ["O", 0.3461, 0.6937, 0.9612], ["N", 0.2952, 0.1627, 0.8564], ["O", 0.5002, 0.852, 0.692], ["O", 0.136, 0.3432, 0.8504], ["Hf", 0.648, 0.0321, 0.8364], ["Hf", 0.5225, 0.1781, 0.663], ["O", 0.4909, 0.995, 0.9611], ["O", 0.2013, 0.1796, 0.6953], ["Hf", 0.1485, 0.0402, 0.7839], ["N", 0.3804, 0.3516, 0.7404], ["N", 0.8268, 0.6658, 0.6431], ["O", 0.5005, 0.1456, 0.902], ["O", 0.1973, 0.8651, 0.643], ["Hf", 0.8459, 0.8261, 0.6666], ["Hf", 0.788, 0.9575, 0.8889], ["N", 0.0751, 0.3994, 0.6922], ["Hf", 0.997, 0.5663, 0.8806], ["Hf", 0.9516, 0.6549, 0.7052], ["Hf", 0.3809, 0.186, 0.7228], ["Ga", 0.8825, 0.3286, 0.6725], ["O", 0.4059, 0.6016, 0.8662], ["O", 0.8472, 0.1527, 0.8201], ["O", 0.2682, 0.7017, 0.8129], ["O", 0.0205, 0.8797, 0.6958], ["O", 0.5701, 0.6302, 0.7578], ["Hf", 0.612, 0.0699, 0.7595], ["Hf", 0.3595, 0.0325, 0.9329], ["O", 0.3582, 0.2157, 0.7936], ["Hf", 0.4851, 0.7005, 0.7291], ["O", 0.6176, 0.5866, 0.895], ["O", 0.5842, 0.8972, 0.7443], ["O", 0.638, 0.8056, 0.9646], ["Hf", 0.1368, 0.1006, 0.8856], ["N", 0.3269, 0.6659, 0.6449], ["N", 0.1509, 0.6878, 0.6917], ["O", 0.5636, 0.0184, 0.7991], ["O", 0.68, 0.3354, 0.9618], ["O", 0.8068, 0.6519, 0.8433], ["O", 0.6984, 0.18, 0.687], ["O", 0.8401, 0.4743, 0.6847], ["O", 0.3445, 0.8437, 0.9153], ["Hf", 0.832, 0.4884, 0.9424], ["O", 0.4933, 0.4972, 0.9567], ["O", 0.9101, 0.4409, 0.8448], ["N", 0.4215, 0.5599, 0.6951], ["O", 0.8348, 0.1625, 0.6454], ["O", 0.7333, 0.1074, 0.8792], ["Ga", 0.4253, 0.1084, 0.8627], ["O", 0.621, 0.2345, 0.8494], ["Hf", 0.2364, 0.5554, 0.7864], ["Hf", 0.3124, 0.2991, 0.8254], ["Ga", 0.8872, 0.4206, 0.769], ["O", 0.8392, 0.9836, 0.6965], ["O", 0.5041, 0.1527, 0.7465], ["Ga", 0.2432, 0.8356, 0.83], ["Hf", 0.9653, 0.1792, 0.7766], ["O", 0.0111, 0.6782, 0.9178], ["O", 0.1756, 0.8415, 0.9603], ["O", 0.5109, 0.997, 0.6443], ["O", 0.091, 0.7481, 0.8598], ["O", 0.3536, 0.1813, 0.9593], ["O", 0.9612, 0.951, 0.8635], ["Ga", 0.3271, 0.3319, 0.9454], ["Hf", 0.4973, 0.4456, 0.7738], ["N", 0.8148, 0.6611, 0.9571], ["Hf", 0.6903, 0.9997, 0.6736], ["Hf", 0.3296, 0.8347, 0.6709], ["N", 0.6645, 0.8246, 0.6479], ["N", 0.176, 0.9916, 0.9131], ["O", 0.3494, 0.0239, 0.6892], ["N", 0.6452, 0.8515, 0.8532]]}, "structure_after_r2scan": {"lattice_angstrom": [[9.567, 5.524, 0.0], [-9.567, 5.524, 0.0], [0.0, 0.0, 46.529]], "sites_fractional": [["Ga", 0.9967, 0.4974, 0.6024], ["Ga", 0.1691, 0.8368, 0.6033], ["Ga", 0.9986, 0.9971, 0.6021], ["Ga", 0.1672, 0.3325, 0.5958], ["Ga", 0.3301, 0.6678, 0.6041], ["Ga", 0.3396, 0.1689, 0.6023], ["Ga", 0.5052, 0.5009, 0.6028], ["Ga", 0.666, 0.8295, 0.606], ["Ga", 0.501, 0.998, 0.6031], ["Ga", 0.6682, 0.3362, 0.6007], ["Ga", 0.8339, 0.6666, 0.6037], ["Ga", 0.8338, 0.1651, 0.6055], ["N", 0.1639, 0.6663, 0.5897], ["N", 0.3369, 0.9996, 0.5884], ["N", 0.1671, 0.1649, 0.589], ["N", 0.3349, 0.5013, 0.5897], ["N", 0.5005, 0.8313, 0.59], ["N", 0.5017, 0.3361, 0.5877], ["N", 0.6677, 0.6685, 0.5887], ["N", 0.8318, 0.9986, 0.5904], ["N", 0.6686, 0.1664, 0.5899], ["N", 0.8349, 0.5008, 0.5883], ["N", 0.0024, 0.8335, 0.5889], ["N", 0.9982, 0.3295, 0.5888], ["Ga", 0.1665, 0.6673, 0.5477], ["Ga", 0.334, 0.9994, 0.5472], ["Ga", 0.1667, 0.1646, 0.5465], ["Ga", 0.3359, 0.5024, 0.5469], ["Ga", 0.501, 0.8334, 0.548], ["Ga", 0.5003, 0.3341, 0.5467], ["Ga", 0.6675, 0.6679, 0.5476], ["Ga", 0.8321, 0.9993, 0.5481], ["Ga", 0.6667, 0.1661, 0.5477], ["Ga", 0.8335, 0.501, 0.547], ["Ga", 0.0002, 0.8325, 0.5474], ["Ga", 0.9975, 0.3323, 0.5466], ["N", 0.0, 0.5, 0.5334], ["N", 0.1667, 0.8333, 0.5334], ["N", 0.0, 0.0, 0.5334], ["N", 0.1667, 0.3333, 0.5334], ["N", 0.3333, 0.6667, 0.5334], ["N", 0.3333, 0.1667, 0.5334], ["N", 0.5, 0.5, 0.5334], ["N", 0.6667, 0.8333, 0.5334], ["N", 0.5, 0.0, 0.5334], ["N", 0.6667, 0.3333, 0.5334], ["N", 0.8333, 0.6667, 0.5334], ["N", 0.8333, 0.1667, 0.5334], ["Ga", 0.0, 0.5, 0.4914], ["Ga", 0.1667, 0.8333, 0.4914], ["Ga", 0.0, 0.0, 0.4914], ["Ga", 0.1667, 0.3333, 0.4914], ["Ga", 0.3333, 0.6667, 0.4914], ["Ga", 0.3333, 0.1667, 0.4914], ["Ga", 0.5, 0.5, 0.4914], ["Ga", 0.6667, 0.8333, 0.4914], ["Ga", 0.5, 0.0, 0.4914], ["Ga", 0.6667, 0.3333, 0.4914], ["Ga", 0.8333, 0.6667, 0.4914], ["Ga", 0.8333, 0.1667, 0.4914], ["N", 0.1667, 0.6667, 0.4776], ["N", 0.3333, 1.0, 0.4776], ["N", 0.1667, 0.1667, 0.4776], ["N", 0.3333, 0.5, 0.4776], ["N", 0.5, 0.8333, 0.4776], ["N", 0.5, 0.3333, 0.4776], ["N", 0.6667, 0.6667, 0.4776], ["N", 0.8333, 1.0, 0.4776], ["N", 0.6667, 0.1667, 0.4776], ["N", 0.8333, 0.5, 0.4776], ["N", 0.0, 0.8333, 0.4776], ["N", 1.0, 0.3333, 0.4776], ["Ga", 0.1667, 0.6667, 0.4356], ["Ga", 0.3333, 1.0, 0.4356], ["Ga", 0.1667, 0.1667, 0.4356], ["Ga", 0.3333, 0.5, 0.4356], ["Ga", 0.5, 0.8333, 0.4356], ["Ga", 0.5, 0.3333, 0.4356], ["Ga", 0.6667, 0.6667, 0.4356], ["Ga", 0.8333, 1.0, 0.4356], ["Ga", 0.6667, 0.1667, 0.4356], ["Ga", 0.8333, 0.5, 0.4356], ["Ga", 0.0, 0.8333, 0.4356], ["Ga", 1.0, 0.3333, 0.4356], ["N", 0.0, 0.5, 0.4218], ["N", 0.1667, 0.8333, 0.4218], ["N", 0.0, 0.0, 0.4218], ["N", 0.1667, 0.3333, 0.4218], ["N", 0.3333, 0.6667, 0.4218], ["N", 0.3333, 0.1667, 0.4218], ["N", 0.5, 0.5, 0.4218], ["N", 0.6667, 0.8333, 0.4218], ["N", 0.5, 0.0, 0.4218], ["N", 0.6667, 0.3333, 0.4218], ["N", 0.8333, 0.6667, 0.4218], ["N", 0.8333, 0.1667, 0.4218], ["Ga", 0.0, 0.5, 0.3797], ["Ga", 0.1667, 0.8333, 0.3797], ["Ga", 0.0, 0.0, 0.3797], ["Ga", 0.1667, 0.3333, 0.3797], ["Ga", 0.3333, 0.6667, 0.3797], ["Ga", 0.3333, 0.1667, 0.3797], ["Ga", 0.5, 0.5, 0.3797], ["Ga", 0.6667, 0.8333, 0.3797], ["Ga", 0.5, 0.0, 0.3797], ["Ga", 0.6667, 0.3333, 0.3797], ["Ga", 0.8333, 0.6667, 0.3797], ["Ga", 0.8333, 0.1667, 0.3797], ["N", 0.1667, 0.6667, 0.366], ["N", 0.3333, 1.0, 0.366], ["N", 0.1667, 0.1667, 0.366], ["N", 0.3333, 0.5, 0.366], ["N", 0.5, 0.8333, 0.366], ["N", 0.5, 0.3333, 0.366], ["N", 0.6667, 0.6667, 0.366], ["N", 0.8333, 1.0, 0.366], ["N", 0.6667, 0.1667, 0.366], ["N", 0.8333, 0.5, 0.366], ["N", 0.0, 0.8333, 0.366], ["N", 1.0, 0.3333, 0.366], ["H", 0.3333, 1.0, 0.3441], ["H", 0.1667, 0.1667, 0.3441], ["H", 0.3333, 0.5, 0.3441], ["H", 0.5, 0.8333, 0.3441], ["H", 0.6667, 0.6667, 0.3441], ["H", 0.6667, 0.1667, 0.3441], ["H", 0.8333, 0.5, 0.3441], ["H", 0.0, 0.8333, 0.3441], ["H", 1.0, 0.3333, 0.3441], ["Ga", 0.001, 0.5, 0.0019], ["Ga", 0.1672, 0.8347, 0.0009], ["Ga", 0.9996, 0.0016, 0.0016], ["Ga", 0.1636, 0.3339, 0.9988], ["Ga", 0.3358, 0.6684, 0.001], ["Ga", 0.3329, 0.169, 0.0001], ["Ga", 0.4993, 0.5013, 0.9984], ["Ga", 0.6667, 0.8333, 0.0031], ["Ga", 0.5001, 0.0028, 0.0012], ["Ga", 0.6645, 0.3313, 0.0006], ["Ga", 0.8275, 0.665, 0.9986], ["Ga", 0.8311, 0.1657, 0.9986], ["N", 0.1686, 0.6688, 0.014], ["N", 0.3325, 0.0025, 0.0138], ["N", 0.1674, 0.1677, 0.0143], ["N", 0.3335, 0.5007, 0.0132], ["N", 0.4992, 0.836, 0.0148], ["N", 0.4991, 0.3356, 0.0134], ["N", 0.6637, 0.6634, 0.0143], ["N", 0.833, 0.0005, 0.0147], ["N", 0.6667, 0.1664, 0.0141], ["N", 0.8334, 0.5017, 0.0138], ["N", 0.9977, 0.8311, 0.0132], ["N", 0.9979, 0.3328, 0.014], ["Ga", 0.1671, 0.667, 0.056], ["Ga", 0.3333, 0.0008, 0.0559], ["Ga", 0.1672, 0.1672, 0.0558], ["Ga", 0.3335, 0.4996, 0.0553], ["Ga", 0.4996, 0.8338, 0.0563], ["Ga", 0.4999, 0.3341, 0.0555], ["Ga", 0.6662, 0.6652, 0.0559], ["Ga", 0.8336, 0.0009, 0.0561], ["Ga", 0.6675, 0.1668, 0.0558], ["Ga", 0.8333, 0.5007, 0.0556], ["Ga", 0.9991, 0.8325, 0.0555], ["Ga", 0.9998, 0.3327, 0.0556], ["N", 0.0, 0.5, 0.0696], ["N", 0.1667, 0.8333, 0.0696], ["N", 0.0, 0.0, 0.0696], ["N", 0.1667, 0.3333, 0.0696], ["N", 0.3333, 0.6667, 0.0696], ["N", 0.3333, 0.1667, 0.0696], ["N", 0.5, 0.5, 0.0696], ["N", 0.6667, 0.8333, 0.0696], ["N", 0.5, 0.0, 0.0696], ["N", 0.6667, 0.3333, 0.0696], ["N", 0.8333, 0.6667, 0.0696], ["N", 0.8333, 0.1667, 0.0696], ["Ga", 0.0, 0.5, 0.1116], ["Ga", 0.1667, 0.8333, 0.1116], ["Ga", 0.0, 0.0, 0.1116], ["Ga", 0.1667, 0.3333, 0.1116], ["Ga", 0.3333, 0.6667, 0.1116], ["Ga", 0.3333, 0.1667, 0.1116], ["Ga", 0.5, 0.5, 0.1116], ["Ga", 0.6667, 0.8333, 0.1116], ["Ga", 0.5, 0.0, 0.1116], ["Ga", 0.6667, 0.3333, 0.1116], ["Ga", 0.8333, 0.6667, 0.1116], ["Ga", 0.8333, 0.1667, 0.1116], ["N", 0.1667, 0.6667, 0.1254], ["N", 0.3333, 1.0, 0.1254], ["N", 0.1667, 0.1667, 0.1254], ["N", 0.3333, 0.5, 0.1254], ["N", 0.5, 0.8333, 0.1254], ["N", 0.5, 0.3333, 0.1254], ["N", 0.6667, 0.6667, 0.1254], ["N", 0.8333, 1.0, 0.1254], ["N", 0.6667, 0.1667, 0.1254], ["N", 0.8333, 0.5, 0.1254], ["N", 0.0, 0.8333, 0.1254], ["N", 1.0, 0.3333, 0.1254], ["Ga", 0.1667, 0.6667, 0.1675], ["Ga", 0.3333, 1.0, 0.1675], ["Ga", 0.1667, 0.1667, 0.1675], ["Ga", 0.3333, 0.5, 0.1675], ["Ga", 0.5, 0.8333, 0.1675], ["Ga", 0.5, 0.3333, 0.1675], ["Ga", 0.6667, 0.6667, 0.1675], ["Ga", 0.8333, 1.0, 0.1675], ["Ga", 0.6667, 0.1667, 0.1675], ["Ga", 0.8333, 0.5, 0.1675], ["Ga", 0.0, 0.8333, 0.1675], ["Ga", 1.0, 0.3333, 0.1675], ["N", 0.0, 0.5, 0.1812], ["N", 0.1667, 0.8333, 0.1812], ["N", 0.0, 0.0, 0.1812], ["N", 0.1667, 0.3333, 0.1812], ["N", 0.3333, 0.6667, 0.1812], ["N", 0.3333, 0.1667, 0.1812], ["N", 0.5, 0.5, 0.1812], ["N", 0.6667, 0.8333, 0.1812], ["N", 0.5, 0.0, 0.1812], ["N", 0.6667, 0.3333, 0.1812], ["N", 0.8333, 0.6667, 0.1812], ["N", 0.8333, 0.1667, 0.1812], ["Ga", 0.0, 0.5, 0.2233], ["Ga", 0.1667, 0.8333, 0.2233], ["Ga", 0.0, 0.0, 0.2233], ["Ga", 0.1667, 0.3333, 0.2233], ["Ga", 0.3333, 0.6667, 0.2233], ["Ga", 0.3333, 0.1667, 0.2233], ["Ga", 0.5, 0.5, 0.2233], ["Ga", 0.6667, 0.8333, 0.2233], ["Ga", 0.5, 0.0, 0.2233], ["Ga", 0.6667, 0.3333, 0.2233], ["Ga", 0.8333, 0.6667, 0.2233], ["Ga", 0.8333, 0.1667, 0.2233], ["N", 0.1667, 0.6667, 0.237], ["N", 0.3333, 1.0, 0.237], ["N", 0.1667, 0.1667, 0.237], ["N", 0.3333, 0.5, 0.237], ["N", 0.5, 0.8333, 0.237], ["N", 0.5, 0.3333, 0.237], ["N", 0.6667, 0.6667, 0.237], ["N", 0.8333, 1.0, 0.237], ["N", 0.6667, 0.1667, 0.237], ["N", 0.8333, 0.5, 0.237], ["N", 0.0, 0.8333, 0.237], ["N", 1.0, 0.3333, 0.237], ["H", 0.3333, 1.0, 0.259], ["H", 0.1667, 0.1667, 0.259], ["H", 0.3333, 0.5, 0.259], ["H", 0.5, 0.8333, 0.259], ["H", 0.6667, 0.6667, 0.259], ["H", 0.6667, 0.1667, 0.259], ["H", 0.8333, 0.5, 0.259], ["H", 0.0, 0.8333, 0.259], ["H", 1.0, 0.3333, 0.259], ["O", 0.7267, 0.4221, 0.7887], ["O", 0.1108, 0.1911, 0.804], ["O", 0.1901, 0.036, 0.7422], ["Hf", 0.0136, 0.0403, 0.7238], ["Ga", 0.6825, 0.2441, 0.8901], ["Hf", 0.9967, 0.8488, 0.9368], ["N", 0.027, 0.4062, 0.7909], ["N", 0.4104, 0.9373, 0.8532], ["Hf", 0.2474, 0.3856, 0.7125], ["O", 0.992, 0.4619, 0.6408], ["N", 0.802, 0.4232, 0.9011], ["O", 0.3433, 0.4691, 0.7965], ["Ga", 0.4817, 0.653, 0.66], ["Ga", 0.9769, 0.3365, 0.8289], ["N", 0.1163, 0.8912, 0.8119], ["N", 0.5839, 0.8299, 0.9111], ["O", 0.6607, 0.3438, 0.6403], ["Hf", 0.7093, 0.4355, 0.83], ["Hf", 0.1783, 0.6722, 0.9367], ["N", 0.1544, 0.5576, 0.899], ["O", 0.5256, 0.3166, 0.6919], ["O", 0.834, 0.836, 0.9146], ["O", 0.0685, 0.2393, 0.7392], ["N", 0.9638, 0.5593, 0.7413], ["Hf", 0.1866, 0.0339, 0.6642], ["O", 0.7602, 0.664, 0.6972], ["O", 0.9738, 0.1283, 0.906], ["Ga", 0.9961, 0.168, 0.9458], ["Ga", 0.9796, 0.8218, 0.8413], ["Ga", 0.1495, 0.5457, 0.6639], ["O", 0.5174, 0.5143, 0.6424], ["O", 0.0071, 0.9874, 0.6422], ["O", 0.8048, 0.2208, 0.76], ["Hf", 0.6516, 0.679, 0.9337], ["N", 0.1622, 0.3227, 0.9589], ["O", 0.8368, 0.1531, 0.9599], ["Hf", 0.605, 0.6349, 0.8552], ["Hf", 0.671, 0.5023, 0.6683], ["Ga", 0.1112, 0.5485, 0.722], ["N", 0.9471, 0.9946, 0.7648], ["O", 0.274, 0.3103, 0.9059], ["O", 0.9989, 0.0007, 0.9618], ["Hf", 0.438, 0.7957, 0.8793], ["Hf", 0.2332, 0.4425, 0.8846], ["Ga", 0.5115, 0.8532, 0.9458], ["N", 0.5322, 0.4558, 0.8301], ["N", 0.3503, 0.1688, 0.6416], ["N", 0.2723, 0.5766, 0.7426], ["O", 0.0116, 0.5236, 0.9616], ["O", 0.3403, 0.6913, 0.9609], ["N", 0.2879, 0.1638, 0.8565], ["O", 0.4962, 0.8507, 0.6917], ["O", 0.1305, 0.3444, 0.8503], ["Hf", 0.6406, 0.0376, 0.8365], ["Hf", 0.5199, 0.1788, 0.6634], ["O", 0.4855, 0.993, 0.9611], ["O", 0.1983, 0.1815, 0.6953], ["Hf", 0.1442, 0.0423, 0.784], ["N", 0.3751, 0.3503, 0.7407], ["N", 0.8227, 0.6662, 0.6432], ["O", 0.4917, 0.1458, 0.9019], ["O", 0.1946, 0.8653, 0.6429], ["Hf", 0.8441, 0.8275, 0.6666], ["Hf", 0.7814, 0.9578, 0.889], ["N", 0.0709, 0.3989, 0.6919], ["Hf", 0.9895, 0.5664, 0.8803], ["Hf", 0.9476, 0.6556, 0.7056], ["Hf", 0.3754, 0.1857, 0.723], ["Ga", 0.88, 0.3301, 0.6729], ["O", 0.398, 0.5999, 0.8664], ["O", 0.8403, 0.154, 0.8204], ["O", 0.2625, 0.7037, 0.8121], ["O", 0.0179, 0.8817, 0.6956], ["O", 0.5679, 0.6288, 0.7573], ["Hf", 0.6051, 0.0704, 0.7597], ["Hf", 0.3523, 0.0292, 0.9326], ["O", 0.35, 0.2142, 0.7939], ["Hf", 0.4801, 0.6994, 0.7293], ["O", 0.6087, 0.5849, 0.895], ["O", 0.5722, 0.8963, 0.7444], ["O", 0.6338, 0.8053, 0.9645], ["Hf", 0.1301, 0.0996, 0.8855], ["N", 0.3233, 0.6669, 0.6448], ["N", 0.1465, 0.6875, 0.6916], ["O", 0.5566, 0.0213, 0.7993], ["O", 0.6781, 0.3353, 0.9619], ["O", 0.7994, 0.6508, 0.8437], ["O", 0.6951, 0.1812, 0.6866], ["O", 0.836, 0.4751, 0.6848], ["O", 0.3404, 0.8423, 0.915], ["Hf", 0.829, 0.4885, 0.9424], ["O", 0.4895, 0.4967, 0.9568], ["O", 0.9022, 0.4405, 0.8446], ["N", 0.4199, 0.5605, 0.6952], ["O", 0.8304, 0.1613, 0.6451], ["O", 0.7244, 0.1068, 0.8801], ["Ga", 0.4169, 0.1081, 0.8626], ["O", 0.6146, 0.2339, 0.8492], ["Hf", 0.2304, 0.5551, 0.7861], ["Hf", 0.3046, 0.2993, 0.8253], ["Ga", 0.8804, 0.42, 0.7691], ["O", 0.8349, 0.9839, 0.6963], ["O", 0.499, 0.1544, 0.7468], ["Ga", 0.2373, 0.8367, 0.8299], ["Hf", 0.9578, 0.1768, 0.7768], ["O", 0.0059, 0.6778, 0.9176], ["O", 0.1713, 0.8423, 0.96], ["O", 0.5083, 0.9983, 0.6441], ["O", 0.0845, 0.7474, 0.8592], ["O", 0.3488, 0.1792, 0.9593], ["O", 0.9525, 0.9503, 0.8636], ["Ga", 0.3234, 0.3304, 0.9452], ["Hf", 0.4923, 0.4457, 0.7743], ["N", 0.8116, 0.6613, 0.9571], ["Hf", 0.6865, 0.9997, 0.6738], ["Hf", 0.3252, 0.835, 0.6714], ["N", 0.6624, 0.8265, 0.6475], ["N", 0.1697, 0.9885, 0.9125], ["O", 0.3459, 0.0244, 0.6891], ["N", 0.6346, 0.853, 0.8537]]}, "definitions": "The barrier for holes is the channel's valence edge less the insulator's, and that for electrons is the insulator's conduction edge less the channel's. By our own rule, the glass's valence edge passes over one filled level for every 20 anions, which in oxides usually puts it 0.2 to 0.7 eV under the highest, and with nitrogen can put it further. Its conduction edge passes over up to as many empty levels that are spread over fewer than ten atoms.", "run_times": ["r²SCAN and HSE06 on the channel's crystal (4 atoms): 11 s on 16 vCPUs (Intel Xeon).", "melt, quench and vibrations of the glass with PET-MAD, 6 runs (107 atoms): 1,888 to 2,049 s each on 4 vCPUs (AMD EPYC).", "r²SCAN relaxation of the glass in the DFT code, 6 runs (107 atoms): 468 to 764 s each on 16 vCPUs (Intel Xeon).", "levels of the glass in the DFT code, once with HSE06 and twice with dielectric-dependent PBE0, 6 runs (107 atoms): 777 to 1,648 s each on 16 vCPUs (Intel Xeon).", "melt and quench of the insulator on the channel with PET-MAD, 10 runs (288 atoms): 1,226 to 1,923 s each on 16 vCPUs (AMD EPYC, Intel Xeon).", "r²SCAN relaxation of the stack in the DFT code, 10 runs (378 atoms): 568 to 1,302 s each on 16 vCPUs (Intel Xeon)."]}